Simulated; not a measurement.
{"formula": "W2CuAl5", "space_group": "P4/mmm", "property": "plasma frequency and Fermi velocity", "method": {"name": "r²SCAN", "program": "The DFT code and BoltzTraP2 26.3.1", "known_error": "In our tests on 28 metals, its plasma frequencies missed the measured ones by 13% in the median and were mostly too high, most of all in the magnets Fe and FeSn, at 1.7 and 2.6 times the measured."}, "notes": ["BoltzTraP2 interpolated the bands from 180 irreducible k-points. The sums over the Fermi surface are at 300 K, without spin–orbit coupling. The plasma frequency is Drude's, unscreened. All electrons are taken to have one mean free path λ, which isn't calculated. Correlations that make electrons heavier are left out."], "structure": {"cell": {"a": 3.761, "c": 8.186}, "sites": [["W", "1a", 0, 0, 0], ["W", "1d", 0.5, 0.5, 0.5], ["Cu", "1b", 0, 0, 0.5], ["Al", "1c", 0.5, 0.5, 0], ["Al", "4i", 0, 0.5, 0.2611]], "relaxed_in": "r²SCAN", "starting_structure": "a calculated one from the Materials Project"}, "values": {"plasma_frequency_eV": 2.05, "rms_fermi_velocity_1e5_m_per_s": 5.06, "resistivity_times_mean_free_path_1e-16_ohm_m2": 60.4, "lowest_plasma_frequency_eV": 1.79, "highest_plasma_frequency_eV": 2.49, "resistivity_times_mean_free_path_along_best_axis_1e-16_ohm_m2": 39.9, "resistivity_times_mean_free_path_along_worst_axis_1e-16_ohm_m2": 81.2}, "ground_state": {"method": "r²SCAN", "program": "dft", "energy_above_hull_meV_per_atom": 30, "magnetic_order": "none"}, "notes_on_the_results": {"notes": ["The plasma frequency is 1.79 eV in the ab plane and 2.49 along c, with a root mean square of 2.05. On their own k-mesh, these sums have 0.091 states per eV and atom at the Fermi level.", "The resistivity times λ is 81.2 × 10⁻¹⁶ Ω m² in the ab plane and 39.9 along c, with a harmonic mean of 60.4."]}, "run_times": {"this_property": ["r²SCAN single point with band energies, 2 runs (8 atoms, 384 k-points): 13 s (bands at 72 k-points) and 15 s (bands at 180 k-points) on 4 vCPUs (Intel Xeon).", "r²SCAN single point with band energies (8 atoms, 384 k-points, bands at 320 k-points): 5 s on 16 vCPUs (Intel Xeon).", "BoltzTraP2, band interpolation and Boltzmann transport, 2 runs (8 atoms, 3 bands): 2 s (72 irreducible k-points) and 3 s (180 irreducible k-points) on 4 vCPUs (Intel Xeon).", "Together these used 3.5 vCPU-minutes."]}}